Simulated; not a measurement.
{"formula": "Sr5RhAg", "space_group": "P2_1/m", "property": "electric field gradients and quadrupole couplings", "method": {"name": "r²SCAN", "program": "dft", "known_error": "In our tests on 74 crystals, 83 quadrupole couplings of various elements lay typically 10% from the measured ones, and within 25% four times in five, though small ones can be far off."}, "notes": ["The gradients are for atoms at rest. Vzz is the tensor's principal value of largest size. A coupling is the size of eQVzz/h, for the isotope's tabulated quadrupole moment Q (Stone, IAEA, INDC(NDS)-0833, 2021). A site's number counts its element's sites in the structure's order."], "caution": "Some of these results are doubtful; see the notes after them.", "structure": {"cell": {"a": 8.671, "b": 4.581, "c": 13.932, "beta": 92.38}, "sites": [["Sr", "2e", 0.065, 0.25, 0.1581], ["Sr", "2e", 0.3468, 0.25, 0.786], ["Sr", "2e", 0.3595, 0.25, 0.3607], ["Sr", "2e", 0.6633, 0.25, 0.976], ["Sr", "2e", 0.8495, 0.25, 0.429], ["Rh", "2e", 0.4458, 0.25, 0.152], ["Ag", "2e", 0.9422, 0.25, 0.6669]], "relaxed_in": "r²SCAN", "starting_structure": "a calculated one from the Alexandria database"}, "values": {"sites": {"Sr1": {"Vzz_1e21_V_per_m2": -1.34, "asymmetry": 0.64, "Vzz_axis": "at 15° to its shortest bond (to Rh)", "isotope": "87Sr", "quadrupole_coupling_size_MHz": 9.89, "highest_NQR_line_MHz": 1.59}, "Sr2": {"Vzz_1e21_V_per_m2": 4.62, "asymmetry": 0.23, "Vzz_axis": "at 89° to its shortest bond (to Rh)", "isotope": "87Sr", "quadrupole_coupling_size_MHz": 34.0, "highest_NQR_line_MHz": 5.65}, "Sr3": {"Vzz_1e21_V_per_m2": -2.72, "asymmetry": 0.38, "Vzz_axis": "at 31° to its shortest bond (to Rh)", "isotope": "87Sr", "quadrupole_coupling_size_MHz": 20.1, "highest_NQR_line_MHz": 3.31}, "Sr4": {"Vzz_1e21_V_per_m2": 3.83, "asymmetry": 0.21, "Vzz_axis": "along a", "isotope": "87Sr", "quadrupole_coupling_size_MHz": 28.2, "highest_NQR_line_MHz": 4.69}, "Sr5": {"Vzz_1e21_V_per_m2": 1.97, "asymmetry": 0.52, "Vzz_axis": "at 75° to its shortest bond (to Ag)", "isotope": "87Sr", "quadrupole_coupling_size_MHz": 14.5, "highest_NQR_line_MHz": 2.37}, "Rh": {"Vzz_1e21_V_per_m2": -1.12, "asymmetry": 0.14}, "Ag": {"Vzz_1e21_V_per_m2": -2.76, "asymmetry": 0.08}}}, "ground_state": {"method": "r²SCAN", "program": "dft", "energy_above_hull_meV_per_atom": 68, "magnetic_order": "none"}, "notes_on_the_results": {"notes": ["At Rh and Ag, a coarser mesh of k-points may change the gradient by up to a quarter, or by 0.04 × 10²¹ V/m² where it is small.", "The remaining notes are on the crystal's structure and ground state.", "Started from a learned potential's guess instead, DFT relaxes the crystal into another form, with space group P2_1/m and 39.97 Å³ per atom, which is 4 meV per atom lower."]}, "run_times": {"this_property": ["r²SCAN single point with electric field gradients, 2 runs (14 atoms): 18 s (162 k-points) and 22 s (336 k-points) on 16 vCPUs (AMD EPYC)."]}}